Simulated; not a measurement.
{"formula": "W2Ru5SiB2", "space_group": "P4/mbm", "property": "optical response and colour of a metal", "method": {"name": "r²SCAN", "program": "dft", "known_error": "In our tests on 21 metals, its reflectance near 633 nm missed the measured one by 4 percentage points in the median, but by 19 to 28 in copper, TiN and AuAl₂, and in an earlier test by 38 in VN."}, "notes": ["The spectrum is that of independent particles, without local fields or spin–orbit coupling. The free electrons' damping isn't calculated, but taken as 0.1 eV. The transitions between bands are smeared by 0.1 eV, and their lifetimes, which would smooth peaks and dips, are left out.", "A reflectance is a flat surface's at normal incidence, and the colour is that of its mirror reflection in daylight. They and ε are means over polarisations. The film is free-standing and has that mean ε, and the sunlight is AM1.5G. The sphere is far smaller than the wavelength, and a value for a range is a mean over photon energy.", "The lowest plasmon is taken as the first energy at which ε₁ rises through zero with an ε₂ under 2, or under 5 if that zero is sharp."], "values": {"unscreened_plasma_energy_of_free_electrons_eV": 3.56, "least_unscreened_plasma_energy_over_polarisations_eV": 2.22, "polarisation_of_plasmon_and_onset": "along c", "lowest_plasmon_eV": null, "interband_onset_eV": null, "reflectance_percent": {"450 nm": 52, "550 nm": 53, "633 nm": 56, "650 nm": 55}, "permittivity_at_633_nm": {"ε1": 15, "ε2": 29}, "interband_ε2": {"0.5 eV": 17, "0.75 eV": 14, "1 eV": 20, "1.25 eV": 25, "1.5 eV": 29, "2 eV": 29, "3 eV": 22, "5 eV": 16}, "colour_CIELAB": {"L*": 78, "a*": 1, "b*": 1, "C*": 2}, "sunlight_absorbed_by_an_opaque_piece_percent": 45, "daylight_through_a_10_nm_film_percent": 16, "width_of_hyperbolic_range_eV": 0.18, "absorption_of_a_small_sphere_in_water_um2_per_um3": {"400 to 700 nm": 8.4, "700 to 1350 nm": 3.0}, "mean_interband_ε2_from_800_to_2500_nm": 20}, "structure": {"cell": {"a": 9.207, "c": 2.861}, "sites": [["W", "4g", 0.1789, 0.6789, 0], ["Ru", "2c", 0, 0.5, 0.5], ["Ru", "8j", 0.0637, 0.2099, 0.5], ["Si", "2a", 0, 0, 0], ["B", "4g", 0.374, 0.874, 0]], "relaxed_in": "r²SCAN", "starting_structure": "a calculated one from the Alexandria database"}, "ground_state": {"method": "r²SCAN", "program": "dft", "energy_above_hull_meV_per_atom": 0, "magnetic_order": "none"}, "notes_on_the_results": {"notes": ["The free electrons' plasma energy is 3.56 eV (2.2 across c and 5.3 along c). The plasmon is given for light polarised along c, where the crystal conducts best. That polarisation's ε₁ first rises through zero at 0.94 eV, but with an ε₂ of 18 that is too damped to count as a plasmon. That polarisation has no plasmon up to 24 eV.", "Up to 8 eV, the mean ε₂ of the transitions between bands has a local peak of 29 at 1.9 eV. For light polarised along c, the ε₂ of the transitions between bands is already over 1 at 0.3 eV, the lowest energy that is looked at, so no onset is given.", "At 633 nm, depending on the polarisation, it reflects 54% across c and 58% along c, a contrast of 4 points.", "The absorption of a small sphere of it in water has no strong, clear peak between 0.5 and 5 eV, but rises to 34 μm² per μm³ by 5 eV. The sphere's plasmon needs ε₁ near −3.5 and a small ε₂.", "From 0.58 eV to 0.76 eV the crystal is hyperbolic: ε₁ is negative for one polarisation and positive for another, and in both larger in size than ε₂. The loss matters least at 0.65 eV, where ε is 24 + 14i across c and −37 + 21i along c. Its lower end is set by the positive ε₁, and just beyond it ε is 16 + 17i across c. Its upper end is set by the negative ε₁, and just beyond it ε is −17 + 18i along c."]}, "run_times": {"this_property": ["r²SCAN single point with independent-particle optics (20 atoms, 256 k-points, 270 bands, k·p interpolation between the k-points): 5.3 min on 4 vCPUs (AMD EPYC)."]}}